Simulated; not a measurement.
{"series": "cyclo[C(CH2CH3)CH(O)CHCHCHCH]* + O* → cyclo[C(CH2CH2)CH(O)CHCHCHCH]* + OH*, on the clean faces of conductors", "what_changes": "the face", "about": "These values are gathered from the members' own records, and the series may have further members that aren't given here. A pair of members is compared in the methods that have both. The methods disagree on it if two put it in opposite orders, each by more than any stated margin, and it's otherwise too close to tell if one is within that margin. Signs are counted likewise. A percentage is null where the mean size is within the margin. Agreement between methods doesn't show that they're right.", "quantities": [{"quantity": "the reaction's energy, in eV", "methods_and_checks": ["Plane-wave PAW DFT. rev-vdW-DF2 made the structures and vibrations, from starts that learned potentials proposed, and r²SCAN+rVV10, optB88-vdW and RPBE are single points on those structures. optB88-vdW is close kin to rev-vdW-DF2, so their agreement shows little, and RPBE has no dispersion, so it binds large fragments too weakly. A star marks what is adsorbed. Each fragment is alone in its cell on a clean face, where a film that grows is crowded and rough. Energies are electronic, with no zero-point energy unless they say so. Against 9 binding energies of H, O and small molecules on Ru, Rh and Ir, derived from measurements, the mean absolute error was 0.33 eV (29% of the mean size) in rev-vdW-DF2, 0.49 (43%) in r²SCAN+rVV10, 0.33 (29%) in optB88-vdW and 0.29 (25%) in RPBE. In rev-vdW-DF2, all of them were too strong. RPBE's error is mostly that of NH₃ and two alkanes, which it binds too weakly or not at all. In rev-vdW-DF2, 7 differences between them of over 0.2 eV (0.61 on average) were 25% off, and 100% had the right sign. So rev-vdW-DF2 missed our pass mark (0.2 eV and 25%, with differences under 50% off and 85% right in sign). Trends between faces are barely tested. No measured case had a halogen, a precursor or a large ligand, or was on Mo or a compound."], "members": [{"member": "Ru(10-11)", "rev-vdW-DF2": 0.23, "r²SCAN+rVV10": 0.12, "optB88-vdW": 0.33, "RPBE": 0.64}, {"member": "Ru(10-15)", "rev-vdW-DF2": 0.04, "r²SCAN+rVV10": 0.03, "optB88-vdW": 0.06, "RPBE": 0.09}], "agreement": {"margin": 0.05, "all methods but RPBE": {"on_each_member's_sign": {"agree": 1, "disagree": 0, "too_close_to_tell": 1}, "on_each_pair's_order": {"agree": 1, "disagree": 0}}, "all methods": {"on_each_member's_sign": {"agree": 1, "disagree": 0, "too_close_to_tell": 1}, "on_each_pair's_order": {"agree": 1, "disagree": 0}}, "r²SCAN+rVV10 against rev-vdW-DF2": {"on_each_member's_sign": {"agree": 1, "disagree": 0, "too_close_to_tell": 1}, "on_each_pair's_order": {"agree": 1, "disagree": 0}, "mean_difference": -0.06, "mean_absolute_difference_as_percent_of_the_mean_size": 44.4, "mean_absolute_difference_in_changes_between_members_as_percent_of_their_mean_size": 52.6}, "optB88-vdW against rev-vdW-DF2": {"on_each_member's_sign": {"agree": 1, "disagree": 0, "too_close_to_tell": 1}, "on_each_pair's_order": {"agree": 1, "disagree": 0}, "mean_difference": 0.06, "mean_absolute_difference_as_percent_of_the_mean_size": 44.4, "mean_absolute_difference_in_changes_between_members_as_percent_of_their_mean_size": 42.1}, "RPBE against rev-vdW-DF2": {"on_each_member's_sign": {"agree": 1, "disagree": 0, "too_close_to_tell": 1}, "on_each_pair's_order": {"agree": 1, "disagree": 0}, "mean_difference": 0.23, "mean_absolute_difference_as_percent_of_the_mean_size": 170.4, "mean_absolute_difference_in_changes_between_members_as_percent_of_their_mean_size": 189.5}}}, {"quantity": "the barrier, as the rise from the reactants to the highest of them, the top and the products, in eV", "methods_and_checks": ["Plane-wave PAW DFT. rev-vdW-DF2 made the structures and vibrations, from starts that learned potentials proposed, and r²SCAN+rVV10, optB88-vdW and RPBE are single points on those structures. optB88-vdW is close kin to rev-vdW-DF2, so their agreement shows little, and RPBE has no dispersion, so it binds large fragments too weakly. A star marks what is adsorbed. Each fragment is alone in its cell on a clean face, where a film that grows is crowded and rough. Energies are electronic, with no zero-point energy unless they say so. Against 15 barriers of small molecules on Ru, Rh, Ir and NiAl, derived from measurements (three are those of functionals that match molecular beams, one of them RPBE), the mean absolute error was 0.41 eV (46% of the mean size) in rev-vdW-DF2, 0.50 (55%) in r²SCAN+rVV10, 0.35 (39%) in optB88-vdW and 0.16 (18%) in RPBE. On average rev-vdW-DF2 put the 7 from the gas 0.56 eV (77%) too low, the 5 splittings on the surface 0.29 eV (31%) too low and the 3 recombinations 0.28 eV (22%) too high. In rev-vdW-DF2, 29 differences between them of over 0.2 eV (0.87 on average) were 58% off, and 86% had the right sign. So rev-vdW-DF2 missed our pass mark (0.2 eV and 25%, with differences under 50% off and 85% right in sign). RPBE met it. Trends between faces are barely tested. No measured case had a halogen, a precursor or a large ligand, or was on Mo or a silicide."], "members": [{"member": "Ru(10-11)", "rev-vdW-DF2": 1.38, "r²SCAN+rVV10": 1.39, "optB88-vdW": 1.48, "RPBE": 1.77}, {"member": "Ru(10-15)", "rev-vdW-DF2": 1.63, "r²SCAN+rVV10": 1.69, "optB88-vdW": 1.7, "RPBE": 1.82}], "agreement": {"margin": 0.05, "all methods but RPBE": {"on_each_member's_sign": {"agree": 2, "disagree": 0}, "on_each_pair's_order": {"agree": 1, "disagree": 0}}, "all methods": {"on_each_member's_sign": {"agree": 2, "disagree": 0}, "on_each_pair's_order": {"agree": 0, "disagree": 0, "too_close_to_tell": 1}}, "r²SCAN+rVV10 against rev-vdW-DF2": {"on_each_member's_sign": {"agree": 2, "disagree": 0}, "on_each_pair's_order": {"agree": 1, "disagree": 0}, "mean_difference": 0.035, "mean_absolute_difference_as_percent_of_the_mean_size": 2.3, "mean_absolute_difference_in_changes_between_members_as_percent_of_their_mean_size": 20.0}, "optB88-vdW against rev-vdW-DF2": {"on_each_member's_sign": {"agree": 2, "disagree": 0}, "on_each_pair's_order": {"agree": 1, "disagree": 0}, "mean_difference": 0.085, "mean_absolute_difference_as_percent_of_the_mean_size": 5.6, "mean_absolute_difference_in_changes_between_members_as_percent_of_their_mean_size": 12.0}, "RPBE against rev-vdW-DF2": {"on_each_member's_sign": {"agree": 2, "disagree": 0}, "on_each_pair's_order": {"agree": 0, "disagree": 0, "too_close_to_tell": 1}, "mean_difference": 0.29, "mean_absolute_difference_as_percent_of_the_mean_size": 19.3, "mean_absolute_difference_in_changes_between_members_as_percent_of_their_mean_size": 80.0}}}]}